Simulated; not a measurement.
{"formula": "Bi2SbTe", "space_group": "R-3m", "property": "electron–phonon coupling and superconductivity", "method": {"name": "An attempt at harmonic phonons and their coupling to the electrons by linear response in r²SCAN, without spin–orbit coupling, and then at the isotropic Eliashberg equations, with an assumed μ* of 0.13, the conventional value (arXiv:cond-mat/9604124), which we take at the phonons' root mean square energy", "program": "dft", "known_error": "In our tests, several metals that have been made had an imaginary phonon in PBEsol, and of the 48 that didn't, three had one in r²SCAN."}, "notes": ["Spin–orbit coupling is left out, which may matter with Bi.", "The second relaxation and the linear response have no dispersion forces."], "caution": "Some of these results are doubtful; see the notes after them.", "values": {"electron_phonon_coupling_lambda": null, "superconducting_temperature_K": null}, "structure": {"cell": {"a": 4.467, "c": 22.453}, "sites": [["Bi", "6c", 0, 0, 0.2535], ["Sb", "3a", 0, 0, 0], ["Te", "3b", 0, 0, 0.5]], "relaxed_in": "r²SCAN+rVV10", "starting_structure": "a calculated one from the Alexandria database"}, "ground_state": {"method": "r²SCAN+rVV10", "program": "dft", "energy_above_hull_meV_per_atom": 84, "magnetic_order": "none"}, "notes_on_the_results": {"notes": ["No value is given. Its phonons are real at the calculated wavevectors but come out imaginary between them, as they do in a crystal that is nearly unstable, or on a mesh that is too coarse. One such is 3.8i meV, which may be a real instability or the interpolation's fault. There were 5 runs, in which the phonons' mesh, the k-points and the Fermi surface's mesh stood for supercells of the following widths. At 13, 38 and 103 Å, some phonons came out imaginary between the calculated wavevectors, and λ was 1.47. At 15, 30 and 120 Å, some phonons came out imaginary between the calculated wavevectors. At 18, 36 and 108 Å, some phonons came out imaginary between the calculated wavevectors, and λ was 1.20. At 20, 40 and 119 Å, some phonons came out imaginary between the calculated wavevectors, and λ was 0.98. At 22, 44 and 132 Å, some phonons came out imaginary between the calculated wavevectors. No larger mesh was tried, by our limits on a calculation's memory and time. The last run that gave numbers is the one at 20, 40 and 119 Å.", "The run's numbers follow all the same. They may be far off.", "The DFT code relaxed the crystal again in r²SCAN, where its volume is 1.7% larger. Linear response gave its harmonic phonons and their coupling to the electrons, on a mesh that stands for a supercell 20 Å wide. The electrons' smearing of 0.4 eV, with which the phonons were calculated, can hide a weak charge-density wave. For the sums over the Fermi surface, the phonons and their coupling were interpolated onto a much denser mesh.", "Coupling: λ = 0.98, with 0.68 states per eV per atom at r²SCAN's Fermi level. The phonons that couple have a logarithmic mean of 6.9 meV and a root mean square of 7.9 meV, so λ⟨ω²⟩ = 61 meV². That product goes inversely as the mass of the atoms that move, so it weighs light atoms most, and compares the strength of scattering only between crystals of like masses. The highest phonon is 15.2 meV.", "Phonons under 7.7 meV give half of λ. By wavevector, the 43% of the zone that couples most strongly gives half. The three lowest of the 12 branches give 30%. By the atoms that move, Bi gives 0.53, Sb gives 0.16 and Te gives 0.29.", "Transition: the isotropic Eliashberg equations give 4.6 K with an assumed repulsion of μ* = 0.13 at the phonons' root mean square energy, 5.5 K with 0.10 and 3.7 K with 0.16. McMillan's formula gives 4.6 K, and Allen and Dynes's 4.9 K.", "The anisotropic equations, which let the gap vary over the Fermi surface as it can in a clean crystal, and follow the density of states away from the Fermi level, give 4.9 K. At a quarter of that temperature, the middle 90% of the states at the Fermi level have gaps of 0.61 to 0.97 meV, a spread of 45% of their mean.", "The coupling makes the electrons 1 + λ = 1.98 times as heavy, and with that their heat capacity over the temperature is γ = 12.65 mJ/(mol K²) per formula unit. The bands alone give a plasma energy of E = 8.4 eV and a Fermi speed of v = 1.14 × 10⁶ m/s, in the mean over directions. Without defects, the London penetration depth is then ħc√(1 + λ)/E = 33 nm. Mitrović's fit gives a superconducting gap of Δ = 0.757 meV for the isotropic transition, and so a coherence length of ħv/(πΔ(1 + λ)) = 160 nm.", "With an eighth of the points on the mesh for the Fermi surface, λ comes out within 1%, and the transition 0.1 K higher. The full mesh's density of states is within 3% of the converged one. These numbers are from the run at 20, 40 and 119 Å. The usual correction of the interpolated phonons, from a finer mesh of k-points, couldn't be had, so they are interpolated plainly, which can put λ a fifth or more off."]}, "run_times": {"this_property": ["r²SCAN single point (4 atoms, 75 k-points): 4 s on 4 vCPUs (Intel Xeon).", "r²SCAN relaxation (4 atoms, 338 k-points, 4 steps): 10 s on 4 vCPUs (Intel Xeon).", "r²SCAN relaxation (4 atoms, 1,728 k-points, 3 steps): 7 s on 16 vCPUs (AMD EPYC).", "r²SCAN DFPT electron–phonon coupling with its ground state, Boltzmann resistivity and Eliashberg equations, 3 runs (4 atoms): from 5.4 min (256 k-points, 32-point q-mesh, 6,912-point fine k- and q-mesh) to 27 min (400 k-points, 50-point q-mesh, 10,800-point fine k- and q-mesh) on 60 vCPUs, summing to 39 min.", "r²SCAN DFPT electron–phonon coupling with its ground state, Boltzmann resistivity and Eliashberg equations, completed despite an imaginary phonon, 2 runs (4 atoms): 20 min (200 k-points, 25-point q-mesh, 12,800-point fine k- and q-mesh) and 33 min (512 k-points, 64-point q-mesh, 13,824-point fine k- and q-mesh) on 60 vCPUs (Intel Xeon).", "Together these used 92 vCPU-hours."]}}